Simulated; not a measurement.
{"formula": "GdC2", "space_group": "I4/mmm", "property": "relaxed structure and ground state", "method": {"name": "HSEsol", "program": "dft", "in_general": "The crystal is relaxed with density functional theory in a plane-wave PAW code, using HSEsol, a hybrid of PBEsol with a quarter of exact exchange at short range, with spin. DFT starts from a learned potential's guess (PET-MAD or PET-OMat) where that lies near the starting structure, and from the starting structure too where the guess goes far. A few collinear magnetic orders are tried wherever a moment survives, and the relaxation keeps the starting symmetry unless such an order lowers it. All this is at 0 K, for perfectly ordered crystals, without zero-point energy, spin–orbit coupling, a Hubbard U or long-range dispersion forces. Here r²SCAN relaxes each crystal first and searches its magnetic orders. HSEsol then relaxes it again on a coarser k-mesh, and its energy is corrected to the usual mesh by the change that r²SCAN shows between the two. In HSE06, where we tested it, that leaves an error of about 2 meV per atom in an insulator, and up to 20 in a metal. Where both functionals give a crystal no moments and a gap of over 0.15 eV, and r²SCAN shows that the coarser mesh displaces its structure, that is corrected in the same way.", "caveats": ["HSEsol keeps HSE06's screening length, which HSE06's authors chose partly by its agreement with 13 solids' measured band gaps."]}, "notes": ["HSEsol began from r²SCAN's result, and ran on a coarser k-mesh. Its energy is corrected to the usual mesh by the change that r²SCAN shows between the two, which in a metal leaves it uncertain by 5 to 20 meV per atom."], "values": {"volume_Å3_per_atom": 14.1, "density_g_per_cm3": 7.12, "formation_energy_eV_per_atom": -0.195, "band_gap_eV": 0.0, "magnetic_order": "antiferromagnetic", "net_spin_moment_μB_per_formula_unit": 0.0, "largest_atomic_spin_moment_μB": 6.96}, "structure": {"cell": {"a": 3.688, "c": 6.218}, "sites": [["Gd", "2a", 0, 0, 0], ["C", "4e", 0, 0, 0.3967]], "relaxed_in": "HSEsol", "starting_structure": "a calculated one from the Materials Project", "before_relaxation": {"space_group": "I4/mmm", "cell": {"a": 3.723, "c": 6.265}, "sites": [["Gd", "2a", 0, 0, 0], ["C", "4e", 0, 0, 0.3968]]}}, "notes_on_the_results": {"notes": ["Relaxed GdC₂: space group I4/mmm, 3 atoms in the primitive cell, 14.10 Å³ per atom, 7.12 g/cm³", "Neighbours: Gd has 10 C (2 at 2.47 and 8 at 2.69 Å) and 4 Gd at 3.69 Å. C has 1 C at 1.29 Å and 5 Gd (1 at 2.47 and 4 at 2.69 Å).", "Formation energy: −0.195 eV per atom, from ferromagnetic hcp Gd (space group P6_3/mmc) and graphite (space group P6_3/mmc).", "Magnetism: undecided, since HSEsol can't rank its best parallel and opposed orders. The results here are for the one that is antiferromagnetic, with no net moment. Spins are parallel out to 3.69 Å, and opposed in all of the Gd–Gd pairs at 4.06 Å and in none at 5.22 Å. The spins form alternating (001) layers, 3.1 Å apart. The moments within atomic spheres, whose radii are about 0.4 of each atom's shortest bond and so grow with it, are Gd ±6.96 μB. r²SCAN searched the magnetic orders from seven collinear starts, and its best with opposed spins was then relaxed in HSEsol, as were parallel spins. In HSEsol it lies 16.6 meV per Gd below them, give or take 60 on these k-meshes, which is too little to rank them. The order that can't be ranked against this one has a net moment. In r²SCAN itself, the best order with opposed spins lies 20 meV per Gd below parallel spins.", "r²SCAN had relaxed the crystal to 14.48 Å³ per atom.", "Band gap (HSEsol): none, so it is a metal."]}, "run_times": {"this_calculation": ["r²SCAN single point, 14 runs (spin-polarised): from 5 s (3 atoms, 200 k-points) to 24 s (12 atoms, 216 k-points, light settings) on 4 vCPUs, summing to 2.6 min.", "r²SCAN single point (6 atoms, 2,744 k-points, spin-polarised): 8 s on 16 vCPUs (AMD EPYC).", "r²SCAN relaxation, 3 runs (spin-polarised): from 7 s (3 atoms, 800 k-points, 5 steps) to 33 s (3 atoms, 5,488 k-points, 5 steps) on 4 vCPUs, summing to 51 s.", "HSEsol single point, 4 runs (spin-polarised): from 53 s (3 atoms, 864 k-points) to 1.9 min (6 atoms, 432 k-points) on 16 vCPUs (AMD EPYC), summing to 4.8 min.", "PBEsol+U single point, 4 runs (spin-polarised): from 3 s (6 atoms, 32 k-points) to 3 s (3 atoms, 75 k-points) on 4 vCPUs (AMD EPYC), summing to 12 s.", "PBEsol+U search for the lowest filling of the orbitals, 2 runs (spin-polarised, light settings): 1 s (3 atoms, 75 k-points) and 2 s (6 atoms, 32 k-points) on 4 vCPUs (AMD EPYC).", "HSEsol relaxation, 2 runs (spin-polarised, 5 steps): 3.9 min (3 atoms, 864 k-points) and 4.7 min (6 atoms, 432 k-points) on 16 vCPUs (AMD EPYC).", "Together these used 3.9 vCPU-hours."]}}